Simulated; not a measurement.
{"formula": "BaSr3Bi2O", "space_group": "I4mm", "property": "Seebeck coefficient against doping and temperature", "of": {"carriers": "holes"}, "method": {"name": "Boltzmann equation at a constant relaxation time, on r²SCAN's bands with spin–orbit coupling and without rVV10", "program": "The DFT code and BoltzTraP2 26.3.1", "known_error": "In our tests on 18 doped crystals with gaps under 1 eV in r²SCAN, it missed 76 measured coefficients by 24 μV/K in the median, and nine in ten by under 100. Our checks add no k-points between the lines that a note describes, so a value can occasionally be off by several times what they show, above all where many bands cross near an edge, as in a supercell."}, "notes": ["Each mass is that of one parabolic band with as many holes and the same conductivity or Seebeck coefficient. Those are of the holes alone, and count the undoped crystal's own among them.", "While one sign of carrier conducts, the coefficient depends on how the relaxation time changes with energy, and not on its length. The second set of values has scattering in proportion to the density of states, which in doped crystals missed measurements by more, nearly always falling short, and sometimes had the wrong sign.", "The highest power factor is sought among the dopings of 10¹⁷ to 10²¹ per cm³ that give the coefficient the carriers' own sign, and leave the Fermi level within 0.5 eV of the gap.", "Doping only moves the Fermi level in the static crystal's bands, which is crude at 10²¹ per cm³. Phonon drag and polarons are left out, and whether the crystal can be so doped or so heated isn't calculated.", "The remaining notes are on the crystal's structure and ground state.", "The ground state's two gaps alone don't show whether spin–orbit coupling has inverted the bands.", "Without spin–orbit coupling, the gap in r²SCAN+rVV10 of a compound of Pb, Bi or Po can be far wider than the real one, as it is in PbTe and Bi₂Te₃.", "With spin–orbit coupling a gap in r²SCAN+rVV10 is usually too narrow, unless the bands are inverted, so it needn't be nearer the real one than the gap without."], "caution": "Some of these results are doubtful; see the notes after them.", "values": {"net_doping_per_cm3": [1e+18, 1e+19, 1e+20, 1e+21], "seebeck_coefficient_microvolt_per_K": {"300 K": [373, 188, 46, null], "600 K": [453, 267, 97, 38], "900 K": [191, 311, 144, 59]}, "seebeck_coefficient_with_scattering_by_density_of_states_microvolt_per_K": {"300 K": [311, 133, 17, null], "600 K": [390, 212, 45, -24], "900 K": [61, 244, 78, -28]}, "seebeck_coefficient_by_axis_microvolt_per_K": {"a": {"300 K": [374, 188, 46, null], "600 K": [453, 266, 95, 39], "900 K": [202, 310, 141, 60]}, "c": {"300 K": [326, 134, 122, null], "600 K": [429, 316, 265, 19], "900 K": [-155, 398, 282, 42]}}, "conductivity_over_relaxation_time_1e18_per_ohm_m_s": {"300 K": [0.14, 1.3, 8.9, null], "600 K": [0.11, 1.0, 7.8, 30], "900 K": [0.19, 0.84, 6.7, 28]}, "conductivity_over_relaxation_time_by_axis_1e18_per_ohm_m_s": {"a": {"300 K": [0.2, 1.9, 13, null], "600 K": [0.16, 1.5, 12, 41], "900 K": [0.27, 1.2, 9.8, 40]}, "c": {"300 K": [0.0045, 0.036, 0.11, null], "600 K": [0.003, 0.027, 0.27, 6.3], "900 K": [0.017, 0.036, 0.41, 5.3]}}, "undoped_seebeck_coefficient_microvolt_per_K": {"300 K": 52, "600 K": 18, "900 K": 0}, "undoped_seebeck_coefficient_with_scattering_by_density_of_states_microvolt_per_K": {"300 K": -268, "600 K": -152, "900 K": -105}, "undoped_seebeck_coefficient_by_axis_microvolt_per_K": {"a": {"300 K": 87, "600 K": 40, "900 K": 14}, "c": {"300 K": -786, "600 K": -495, "900 K": -304}}, "undoped_conductivity_over_relaxation_time_1e18_per_ohm_m_s": {"300 K": 3.3e-05, "600 K": 0.017, "900 K": 0.17}, "undoped_conductivity_over_relaxation_time_by_axis_1e18_per_ohm_m_s": {"a": {"300 K": 4.7e-05, "600 K": 0.025, "900 K": 0.24}, "c": {"300 K": 3.9e-06, "600 K": 0.0021, "900 K": 0.022}}, "undoped_carriers_of_each_sign_per_cm3": {"300 K": 120000000000000.0, "600 K": 7.9e+16, "900 K": 9.7e+17}, "fermi_level_below_the_valence_band_top_eV": {"300 K": [-0.05, 0.02, 0.16, null], "600 K": [-0.16, -0.03, 0.14, 0.49], "900 K": [-0.26, -0.11, 0.11, 0.47]}, "conductivity_mass_in_electron_masses": {"300 K": [0.21, 0.22, 0.32, null], "600 K": [0.26, 0.27, 0.36, 0.95], "900 K": [0.33, 0.34, 0.42, 0.99]}, "seebeck_mass_in_electron_masses": {"300 K": [0.39, 0.4, 0.34, null], "600 K": [0.39, 0.39, 0.37, 0.63], "900 K": [0.4, 0.4, 0.41, 0.66]}, "highest_power_factor_over_relaxation_time_1e10_W_per_m_K2_s": {"300 K": 4.7, "600 K": 9.3, "900 K": 14}, "doping_at_that_power_factor_per_cm3": {"300 K": 2e+19, "600 K": 3e+19, "900 K": 7e+19}, "seebeck_coefficient_at_that_power_factor_microvolt_per_K": {"300 K": 150, "600 K": 170, "900 K": 167}, "gap_of_these_bands_eV": 0.54}, "structure": {"cell": {"a": 5.041, "c": 17.966}, "sites": [["Ba", "2a", 0, 0, 0], ["Sr", "2a", 0, 0, 0.3346], ["Sr", "4b", 0, 0.5, 0.1768], ["Bi", "2a", 0, 0, 0.5391], ["Bi", "2a", 0, 0, 0.8094], ["O", "2a", 0, 0, 0.1913]], "relaxed_in": "r²SCAN+rVV10", "starting_structure": "a calculated one, made by putting other elements into a structure from the Materials Project or the Crystallography Open Database and relaxing it with the learned potential PET-OMat"}, "ground_state": {"method": "r²SCAN+rVV10", "program": "dft", "energy_above_hull_meV_per_atom": 0, "magnetic_order": "none"}, "notes_on_the_results": {"notes": ["The undoped crystal's own electrons and holes change the coefficient by 10 μV/K or more up to 10¹⁹ per cm³ at 900 K, and the second set's often at heavier doping and lower temperature too. Those values hang on the gap, and on giving electrons and holes the same relaxation time. r²SCAN usually makes a gap too narrow. HSE06 gives these bands a gap of 0.68 eV.", "The bands have a gap of 0.54 eV, against a gap of 1.07 eV without spin–orbit coupling.", "Within 0.3 eV of their top, the valence bands have maxima at the zone-boundary point k = (0, 0, 1) (one valley) and at Γ (one valley, 0.24 eV lower). Here k is in the reciprocal axes of the conventional cell. Valleys with a barrier of under 15 meV between them count as one. Where two bands cross, the interpolation can make the crossing look like a valley.", "The sums count the calculated bands' states within 1.2 eV of the band edges, with BoltzTraP2's limit on the Fermi function's argument (fd._FD_XMAX) set to 60. For the second set, our script finds the mean squared velocity at each energy in bins of 0.005 meV, on up to eight randomly shifted k-meshes.", "BoltzTraP2 interpolated the bands from 210 k-points that symmetry leaves distinct, and misses further points near the edges by about 1 meV. The crystal's lattice planes lie up to 9.0 Å apart, so each k-point near a band edge was put on a line of 12 across the zone, at right angles to those planes. As a check, the sums were repeated with lines of half as many, and with a Fourier series that is smoother from one line to the next, each time with other random shifts. That changes the given tables of Seebeck coefficients and conductivities by 3% or less, with a coefficient's size taken as at least 86 μV/K and at most 500.", "The undoped values hang on the gap, and the coefficient above all on the assumption that electrons and holes have the same relaxation time. At 300 and 600 K the two sets disagree even in its sign, so the bands alone don't settle it. At 300 and 600 K they hold only for a perfect crystal, since a real one's defects can outnumber so few carriers.", "A null Seebeck coefficient at one doping is where the Fermi level would lie over 0.5 eV beyond the gap, which wasn't calculated.", "The values without an axis are for grains of all orientations side by side. It can conduct under 5% as well along c as it does at best, so the coefficient there is of little use, and a few carriers of the other sign can set it."]}, "run_times": {"this_property": ["r²SCAN single point, 2 runs (7 atoms): 8 s (75 k-points) and 13 s (243 k-points) on 4 vCPUs (AMD EPYC).", "r²SCAN single point with band energies, 4 runs (7 atoms, 75 k-points): from 9 s (bands at 11 k-points) to 20 s (bands at 50 k-points) on 4 vCPUs (AMD EPYC), summing to 47 s.", "r²SCAN+SOC single point with band energies, 4 runs (7 atoms, 75 k-points): from 14 s (bands at 30 k-points) to 20 s (bands at 39 k-points) on 16 vCPUs (AMD EPYC), summing to 65 s.", "r²SCAN+SOC single point with band energies (7 atoms, 75 k-points, bands at 109 k-points): 3.4 min on 4 vCPUs (Intel Xeon).", "BoltzTraP2, band interpolation and Boltzmann transport, 3 runs (7 atoms, 16 bands): from 18 s (210 irreducible k-points) to 29 s (168 irreducible k-points) on 4 vCPUs (Intel Xeon), summing to 71 s.", "BoltzTraP2, band interpolation and search for valleys (7 atoms, 16 bands, 107 irreducible k-points): 8 s on 4 vCPUs (AMD EPYC).", "Together these used 41 vCPU-minutes."]}}